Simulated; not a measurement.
{"formula": "KPaAs2", "space_group": "R-3m", "property": "effective masses", "method": {"name": "r²SCAN+rVV10 without spin–orbit coupling or phonons, as the bare bands' conductivity masses, averaged over each edge's carriers at 300 K", "program": "The DFT code and BoltzTraP2 26.3.1"}, "notes": ["A carrier's mass is the harmonic mean over directions.", "The distance to the next band is the least at one k-point, among the states within 0.1 eV of the edge.", "In reality an actinide's 5f bands are much changed by spin–orbit coupling and by correlation, which are left out, so the figures for any edge that is made of them are only a rough guide.", "Coordinates of k are in the reciprocal axes of the conventional cell.", "The remaining notes are on the crystal's structure and ground state.", "Few compounds of Pa have been made, so a missing competing phase is likelier than usual.", "The gap in r²SCAN+rVV10 is typically 20 to 30% too narrow, by our tests."], "caution": "Some of these results are doubtful; see the notes after them.", "structure": {"cell": {"a": 4.253, "c": 22.55}, "sites": [["K", "3a", 0, 0, 0], ["Pa", "3b", 0, 0, 0.5], ["As", "6c", 0, 0, 0.2304]], "relaxed_in": "r²SCAN+rVV10", "starting_structure": "a calculated one from the Alexandria database"}, "values": {"electron_mass_mₑ": 6.9, "electron_masses_by_direction_mₑ": {"in the ab plane": 11, "along c": 3.9}, "electron_density_of_states_mass_mₑ": 14, "effective_density_of_conduction_states_at_300_K_per_cm3": 1.3e+21, "conduction_bottom_at": "near k = (0, 0.2, 1.4)", "distance_to_the_next_conduction_band_eV": 0.09, "hole_mass_mₑ": 1.8, "hole_masses_by_direction_mₑ": {"in the ab plane": 1.2, "along c": 22}, "hole_density_of_states_mass_mₑ": 11, "effective_density_of_valence_states_at_300_K_per_cm3": 9.3e+20, "valence_top_at": "near k = (0.2, 0.2, 1.38)", "distance_to_the_next_valence_band_eV": 0.18}, "ground_state": {"method": "r²SCAN+rVV10", "program": "dft", "energy_above_hull_meV_per_atom": 0, "magnetic_order": "none"}, "notes_on_the_results": {"notes": ["HSE06 puts the conduction bottom near k = (0.29, 0, 1.25), so the electrons' masses may differ from these."], "on_the_method": {"known_error": "We have no test on bands as narrow as its electrons', whose masses depend strongly on the functional, and whose real carriers often hop as small polarons."}}, "run_times": {"this_property": ["r²SCAN+rVV10 single point with band energies, 6 runs (4 atoms, 81 k-points): from 7 s (bands at 2 k-points) to 25 s (bands at 320 k-points) on 4 vCPUs (Intel Xeon), summing to 94 s.", "BoltzTraP2, band interpolation and Boltzmann transport (4 atoms, 8 bands, 574 irreducible k-points): 9 s on 4 vCPUs (AMD EPYC).", "Together these used 6.9 vCPU-minutes."]}}